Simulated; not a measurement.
{"formula": "Cs3HF2", "space_group": "P-3m1", "property": "refractive index and optical absorption", "method": {"name": "r²SCAN+rVV10 by independent particles, moved to HSE06's gap, without excitons, local fields, phonons or spin–orbit coupling", "program": "dft", "known_error": "In our tests on 54 crystals with direct gaps over 1.2 eV, it missed the refractive index measured below the gap by 3% on average, while Abbe numbers were about a quarter too high, and absorption near the edge was often only half the measured."}, "notes": ["The onsets rest on HSE06's gap, which is too narrow in such halides, and leave out excitons, which lower a real edge and so take back part of that error. In our tests on five, that gap lay from 1.5 eV under the measured edge of absorption to 0.3 above it.", "The remaining notes are on the crystal's structure and ground state.", "The gap in r²SCAN+rVV10 is typically 20 to 30% too narrow, by our tests."], "structure": {"cell": {"a": 4.266, "c": 10.524}, "sites": [["Cs", "1a", 0, 0, 0], ["Cs", "2d", "1/3", "2/3", 0.3207], ["H", "1b", 0, 0, 0.5], ["F", "2d", "1/3", "2/3", 0.8397]], "relaxed_in": "r²SCAN+rVV10", "starting_structure": "a calculated one from the Open Quantum Materials Database"}, "values": {"refractive_index_at_long_wavelengths": 1.6, "electronic_permittivity": 2.54, "refractive_index_at_589_nm": 1.62, "birefringence_at_long_wavelengths": 0.005, "birefringence_at_589_nm": 0.005, "abbe_number": 38, "onset_of_direct_absorption_at_1_per_μm_eV": 4.72, "onset_above_band_gap_eV": 0.43, "onset_of_direct_absorption_at_10_per_μm_eV": 4.97, "direct_absorption_at_589_nm_per_μm": 0, "efficiency_of_an_ideal_solar_cell_0.5_μm_thick_by_direct_absorption_percent": 0.0}, "ground_state": {"method": "r²SCAN+rVV10", "program": "dft", "energy_above_hull_meV_per_atom": 5, "magnetic_order": "none"}, "notes_on_the_results": {"notes": ["Every transition is moved up by 0.88 eV, which makes the least direct gap 4.64 eV, as in HSE06. The band gap in HSE06 is 4.29 eV, and without phonons nothing is absorbed between the two.", "The transition across r²SCAN+rVV10's least direct gap, at M, is forbidden or nearly so: its Kane energy 2|p|²/m is under 0.01 eV. The first transition at that point whose mean Kane energy is 1 eV or more lies 1.98 eV higher.", "The polarisations' onsets lie close together: their spread, from where one reaches 1 per μm to where all do, is 0.06 eV.", "Up to 12 eV, the mean ε₂, smoothed by 0.1 eV, has 5 peaks, of which the lowest in energy and the most prominent are 1.3 at 5.3 eV, 1.3 at 6.9 eV, 1.6 at 8.3 eV and 1.6 at 11.1 eV."]}, "run_times": {"this_property": ["HSE06 single point with band energies (6 atoms, 36 k-points, bands at 3 k-points): 8 s on 16 vCPUs (Intel Xeon).", "r²SCAN+rVV10 single point with independent-particle optics (6 atoms, 144 k-points, 52 bands, k·p interpolation between the k-points): 25 s on 4 vCPUs (Intel Xeon).", "r²SCAN+rVV10 single point with independent-particle optics (6 atoms, 144 k-points, 1 k-point for the optics, 16 empty bands): 17 s on 4 vCPUs (Intel Xeon).", "Together these used 4.9 vCPU-minutes."]}}